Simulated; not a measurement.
{"formula": "Li4RhSbO6", "space_group": "C2", "property": "relaxed structure and formation energy", "method": {"name": "r²SCAN", "program": "dft", "known_error": "On oxides and halides in our tests, it missed measured formation enthalpies by 0.07 eV per atom and volumes by 1% on average. Its competing phases and elements may have used any of our builds. Put on one zero, their energies agreed within 0.13 meV per atom in nine of ten, but about one magnetic run in fifty ended in another state."}, "notes": ["A learned potential took the relaxation's first steps, and DFT finished it. No distortion of lower symmetry was looked for, except any that an order of spins or orbitals brings, so the crystal may be unstable against one.", "The values with spin–orbit coupling rest on a further run, with no atom moved. All the others leave it out.", "The hull is built from a list of measured and predicted phases of these elements, in the same method. Most of those were relaxed by a learned potential and then loosely by DFT, which in a few left the potential's cell as it was.", "In our tests the cohesive energies of 22 transition metals missed by 0.4 eV per atom on average, and a compound carries its elements' errors in proportion.", "A label such as Li1 counts that element's sites, in the structure's order.", "The formation energy is relative to bcc Li, fcc Rh, rhombohedral Sb and O₂ molecules.", "Our list of phases has no other structure of this formula, so none was compared.", "In our tests on compounds of Rh, Ir, Pd, Pt or Au with oxygen or a halogen, the gap in r²SCAN was typically 30 to 50% narrower than HSE06's, which may itself be too wide."], "structure": {"cell": {"a": 5.179, "b": 8.983, "c": 5.114, "beta": 109.58}, "sites": [["Li", "2a", 0, 0, 0], ["Li", "2a", 0, 0.32, 0], ["Li", "2a", 0, 0.6794, 0], ["Li", "2b", 0, 0.1633, 0.5], ["Rh", "2b", 0, 0.831, 0.5], ["Sb", "2b", 0, 0.4978, 0.5], ["O", "4c", 0.2289, 0.6594, 0.736], ["O", "4c", 0.2428, 0.4917, 0.2696], ["O", "4c", 0.2452, 0.341, 0.7341]], "relaxed_in": "r²SCAN", "before_relaxation": {"source": "a calculated one from the Open Quantum Materials Database", "space_group": "C2", "cell": {"a": 5.194, "b": 8.991, "c": 5.112, "beta": 109.78}, "sites": [["Li", "2a", 0, 0, 0], ["Li", "2a", 0, 0.3208, 0], ["Li", "2a", 0, 0.6783, 0], ["Li", "2b", 0, 0.1649, 0.5], ["Rh", "2b", 0, 0.832, 0.5], ["Sb", "2b", 0, 0.4988, 0.5], ["O", "4c", 0.2327, 0.661, 0.7392], ["O", "4c", 0.2424, 0.4939, 0.2656], ["O", "4c", 0.2462, 0.3408, 0.737]]}}, "values": {"formation_energy_eV_per_atom": -1.851, "energy_above_hull_meV_per_atom": 0, "cohesive_energy_eV_per_atom": 4.46, "band_gap_eV": 2.64, "gap_is_direct": false, "least_direct_gap_eV": 2.67, "density_g_per_cm3": 5.16, "volume_Å3_per_atom": 9.34, "magnetic_order": "none", "formation_energy_with_spin_orbit_eV_per_atom": -1.848, "band_gap_with_spin_orbit_eV": 2.62, "least_direct_gap_with_spin_orbit_eV": 2.66, "dimensions_of_bonding": 3, "is_polar": true, "nearest_neighbours_Å": {"Sb–O": 1.99, "Rh–O": 2.05, "Li–O": 2.08}, "neighbours": {"Li1, Li2 and Li3": "6 O at 2.08 to 2.27 Å [LiO₆ octahedron, angles 82 to 96°]", "Li4": "6 O (2 at 2.12 and 4 at 2.14 Å) [LiO₆ octahedron, angles 83 to 95°]", "Rh": "6 O (2 at 2.05, 2 at 2.06 and 2 at 2.07 Å) [RhO₆ octahedron, angles 83 to 93°]", "Sb": "6 O (2 at 1.99 and 4 at 2.00 Å) [SbO₆ octahedron]", "O1, O2 and O3": "1 Sb at 1.99 to 2.00 Å, 1 Rh at 2.05 to 2.07 Å and 4 Li at 2.08 to 2.27 Å"}, "shortest_distances_of_other_pairs_Å": {"Li–Li": 2.87, "Li–Rh": 2.9, "Li–Sb": 2.97, "Rh–Sb": 2.99}, "lowest_mixture_of_other_formulas": [{"formula": "Li3SbO4", "space_group": "P2/c", "share_of_atoms": 0.667, "formation_energy_eV_per_atom": -2.022, "structure_is_from": "the Materials Project"}, {"formula": "LiRhO2", "space_group": "R-3m", "share_of_atoms": 0.333, "formation_energy_eV_per_atom": -1.425, "structure_is_from": "the Materials Project"}], "energy_above_that_mixture_meV_per_atom": -28}, "notes_on_the_results": {"notes": ["Through their 6 O, Li1 to Li3 each share edges with 8 Li, 2 Rh and 2 Sb, and corners with 2 Li (Li–O–Li 172 to 174°), 2 Rh and 2 Sb. Through its 6 O, Li4 shares edges with 6 Li, 3 Rh and 3 Sb, and corners with 6 Li (Li–O–Li 172 to 174°). Through its 6 O, Rh shares edges with 9 Li and 3 Sb, and corners with 6 Li. Through its 6 O, Sb shares edges with 9 Li and 3 Rh, and corners with 6 Li.", "The relaxed crystal is itself among the listed phases, one from OQMD.", "No moments survive from a start with parallel spins.", "The band gap is indirect, from the zone-boundary point k = (0, 1, 0) to a point near k = (0.4, 0.01, −0.31). The least direct gap lies at the zone-boundary point k = (0, 1, 0.5). Here k is in the reciprocal axes of the conventional cell."]}, "run_times": {"relaxation_and_ground_state": ["The learned potential PET-MAD, first guess at the structure, which DFT may not use (12 atoms): 9 s on 4 vCPUs (AMD EPYC).", "r²SCAN single point, 3 runs (12 atoms): from 6 s (60 k-points) to 33 s (392 k-points) on 4 vCPUs, summing to 65 s.", "r²SCAN relaxation (12 atoms, 100 k-points, 6 steps): 21 s on 4 vCPUs (Intel Xeon).", "r²SCAN single point with band energies (12 atoms, 100 k-points, bands at 152 k-points): 24 s on 16 vCPUs (Intel Xeon).", "r²SCAN single point with band energies, 2 runs (12 atoms, 100 k-points): 17 s (bands at 17 k-points) and 19 s (bands at 36 k-points) on 4 vCPUs (Intel Xeon).", "r²SCAN+SOC single point with band energies (12 atoms, 60 k-points, bands at 10 k-points): 9 s on 16 vCPUs (Intel Xeon).", "Together these used 18 vCPU-minutes."]}}